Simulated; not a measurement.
{"formula": "CuIn3As2Se2", "space_group": "P-4m2", "property": "electric field gradients and quadrupole couplings", "method": {"name": "r²SCAN+rVV10", "program": "dft", "known_error": "In our tests on 74 crystals, 83 quadrupole couplings of various elements lay typically 10% from the measured ones, and within 25% four times in five, though small ones can be far off."}, "notes": ["The gradients are for atoms at rest. Vzz is the tensor's principal value of largest size. A coupling is the size of eQVzz/h, for the isotope's tabulated quadrupole moment Q (Stone, IAEA, INDC(NDS)-0833, 2021). A site's number counts its element's sites in the structure's order.", "Spin–orbit coupling is left out, which can move the gradients at and beside In. In our tests it moved some heavy elements' by next to nothing, and Bi's in Bi₂Se₃ by over half.", "The remaining notes are on the crystal's structure and ground state.", "r²SCAN+rVV10 puts Cu's and Ag's filled d levels too high, so such a compound's gap is typically 0.6 to 1.1 eV too narrow, and can close."], "caution": "Some of these results are doubtful; see the notes after them.", "structure": {"cell": {"a": 4.224, "c": 11.731}, "sites": [["Cu", "1a", 0, 0, 0], ["In", "1d", 0, 0, 0.5], ["In", "2f", 0.5, 0.5, 0.2365], ["As", "2g", 0, 0.5, 0.3678], ["Se", "2g", 0, 0.5, 0.8974]], "relaxed_in": "r²SCAN+rVV10", "starting_structure": "a calculated one from the Materials Project"}, "values": {"sites": {"Cu": {"Vzz_1e21_V_per_m2": 0.4, "asymmetry": 0.0, "Vzz_axis": "along c", "isotope": "63Cu", "quadrupole_coupling_size_MHz": 2.1, "highest_NQR_line_MHz": 1.05}, "In1": {"Vzz_1e21_V_per_m2": -1.29, "asymmetry": 0.0, "isotope": "115In", "quadrupole_coupling_size_MHz": 24.1, "highest_NQR_line_MHz": 4.02}, "In2": {"Vzz_1e21_V_per_m2": -3.79, "asymmetry": 0.82, "isotope": "115In", "quadrupole_coupling_size_MHz": 70.8, "highest_NQR_line_MHz": 11.1}, "As": {"Vzz_1e21_V_per_m2": 1.44, "asymmetry": 0.2, "isotope": "75As", "quadrupole_coupling_size_MHz": 10.9, "highest_NQR_line_MHz": 5.47}, "Se": {"Vzz_1e21_V_per_m2": -14.2, "asymmetry": 0.84}}}, "ground_state": {"method": "r²SCAN+rVV10", "program": "dft", "energy_above_hull_meV_per_atom": 8, "magnetic_order": "none"}, "notes_on_the_results": {"notes": ["By Löwdin's projections, Cu's d orbitals hold 9.83 electrons, and dxy + dx²−y² − (dxz + dyz)/2 − dz² is −0.03, with z along the axis of Vzz. These counts move charge from anions to cations, so they compare only between sites with like neighbours, and to about 0.03 electron. A positive imbalance makes Vzz more positive, but uneven p orbitals, which aren't counted, often outweigh it.", "At In1, In2, As and Se, a coarser mesh of k-points may change the gradient by up to a quarter, or by 0.04 × 10²¹ V/m² where it is small.", "Where the asymmetry is near 1, Vzz's sign and axis say little."]}, "run_times": {"this_property": ["r²SCAN+rVV10 single point with electric field gradients, 2 runs (8 atoms): 9 s (968 k-points) and 19 s (1,960 k-points) on 16 vCPUs (AMD EPYC).", "r²SCAN+rVV10 single point (8 atoms, 432 k-points): 45 s on 4 vCPUs (AMD EPYC).", "Together these used 10 vCPU-minutes."]}}